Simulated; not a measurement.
{"material": "amorphous Nb₂₁Hf₁₂Te₆₇ oxide", "family": "optical oxide films and glasses", "design": {"base": "Te", "second": "Hf", "second_percent": 12, "third": "Nb", "third_percent": 21, "fourth": null, "fourth_percent": 0}, "nominal_atomic_percent": {"Hf": 3.86, "Nb": 6.76, "O": 67.79, "Te": 21.58}, "method": "One cell of this glass, which learned potentials quenched from the melt and DFT then relaxed. One cell's values scatter about the glass's. Springs kept the hot anions from pairing. So fast a quench leaves more disorder than a real glass has, and the composition may really crystallise or unmix. VASP then calculated the cells in r²SCAN+rVV10 at one k-point, without spin. A cell counts as relaxed if no force is over 0.15 eV/Å. A learned potential proposes how the ions follow a strain or a field, and directions in which it slides are pinned. That can leave one cell's modulus a fifth too high. The moduli are Voigt's averages, an upper bound. Neighbours are counted within 1.32 times the cation's usual distance to its three nearest anions, and their means are over the cations. The mean bond length averages each kind of bond's median. The formation energy is from the elements' crystals and molecules, whose runs had their own cutoff and k-meshes, with no correction. The electrons' responses are plain r²SCAN's. The spectrum is of independent electrons on a finer mesh, with the empty bands raised by HSE06's shift. Tauc's line is fitted where α is 30,000 to 200,000 per cm, and no gap is given where it ends well below the cells' lowest transitions. The index is at 633 nm, from ε∞ in a finite field, with that spectrum's dispersion.", "check_against_measurements": {"summary": "Against measurements on dense films and bulk glasses of oxides and oxynitrides, this method's mean error, and its root-mean-square error in a change, were: density 1% low and 5% (45 cases); Young's modulus 18% low and 21% (29 cases); index 1% high and 3% (34 cases); dielectric constant κ 3% low and 37% (76 cases); Tauc gap 13% low and 23% (31 cases, and 1 with no value). Over amorphous materials of all sorts, they were 1% high and 2% for 50 bond lengths, and 1% high and 13% for 53 coordination numbers. No formation energy or thermal conductivity was compared.", "properties": {"density": {"bar": "met", "least_change_taken_as_resolved": "12%"}, "Young's modulus": {"bar": "missed, with an error in a change of 21% (23% among films), against a bar of 11% and 64% for predicting no change", "least_change_taken_as_resolved": "26%"}, "refractive index": {"bar": "missed, with an error in a change of 4.1% among films, against a bar of 3.5% and 19% for predicting no change", "least_change_taken_as_resolved": "7%"}, "dielectric constant κ": {"bar": "missed, with an error in a change of 37% (45% among films), against a bar of 15% and 90% for predicting no change", "least_change_taken_as_resolved": "57%"}, "Tauc gap": {"bar": "missed, with an error in a change of 23%, against a bar of 9% and 39% for predicting no change", "least_change_taken_as_resolved": "26%"}, "mean bond length": {"bar": "missed, with an error in a change of 2.7% among films, against a bar of 2% and 22% for predicting no change", "least_change_taken_as_resolved": "4%"}, "mean coordination number": {"bar": "missed, with an error in a change of 13% (15% among films), against a bar of 10% and 69% for predicting no change", "least_change_taken_as_resolved": "17%"}}}, "atoms_in_the_cell": {"Hf": 3, "Nb": 8, "O": 70, "Te": 22}, "density_g_per_cm3": 5.746, "youngs_modulus_gpa": 63.451, "mean_coordination": 4.667, "mean_bond_length_angstrom": 1.982, "formation_energy_ev_per_atom": -1.814, "static_dielectric_constant": 22.803, "refractive_index": 2.231, "tauc_gap_ev": 3.756, "bulk_modulus_gpa": 42.105, "shear_modulus_gpa": 25.404, "electronic_dielectric_constant": 4.691, "hse06_gap_between_levels_at_gamma_ev": 3.809, "failures": [], "structure_from_the_learned_potential": {"cubic_cell_side_angstrom": 11.391, "positions_angstrom": {"Hf": [[7.383, 11.306, 5.093], [1.158, 5.086, 6.163], [4.165, 7.225, 1.333]], "Nb": [[0.904, 8.463, 7.854], [4.021, 7.969, 9.53], [4.155, 3.548, 0.8], [9.092, 6.659, 11.032], [2.221, 4.996, 9.113], [3.158, 2.581, 6.252], [6.831, 10.441, 8.13], [2.286, 8.058, 4.565]], "O": [[8.956, 8.521, 10.731], [11.243, 1.6, 9.468], [8.492, 0.749, 3.385], [3.294, 0.745, 5.397], [6.905, 4.516, 6.583], [3.04, 6.345, 5.704], [4.319, 2.246, 7.894], [11.15, 3.279, 1.836], [8.263, 5.401, 3.554], [4.894, 1.793, 11.338], [2.345, 2.804, 0.95], [2.37, 8.794, 9.029], [1.554, 1.528, 3.221], [5.712, 6.085, 2.496], [3.671, 6.384, 8.628], [5.708, 0.154, 6.576], [6.574, 11.139, 1.062], [4.55, 3.089, 2.562], [7.226, 3.588, 9.288], [9.238, 4.489, 0.182], [11.232, 3.6, 5.247], [2.002, 6.51, 10.5], [7.977, 8.764, 8.186], [5.802, 0.903, 3.836], [4.88, 2.951, 5.402], [1.202, 6.603, 7.646], [5.786, 4.37, 0.027], [10.028, 5.88, 9.49], [5.448, 8.692, 1.8], [0.449, 4.238, 8.064], [0.532, 10.516, 7.752], [10.41, 10.69, 11.098], [6.573, 10.007, 3.649], [4.977, 6.937, 10.879], [11.119, 8.442, 9.316], [5.589, 0.244, 9.322], [0.683, 4.38, 10.503], [10.98, 11.1, 2.544], [8.119, 11.306, 7.061], [5.723, 7.06, 5.126], [5.294, 8.936, 8.603], [2.757, 4.259, 7.371], [3.485, 6.841, 3.359], [10.782, 8.393, 6.496], [1.594, 1.745, 7.081], [2.041, 10.412, 1.751], [9.182, 3.243, 7.193], [8.072, 6.779, 1.218], [2.202, 8.841, 6.252], [9.051, 9.921, 4.526], [9.431, 1.717, 0.397], [3.335, 3.954, 10.08], [2.335, 3.723, 5.026], [0.685, 8.939, 3.897], [2.04, 7.548, 1.495], [8.321, 7.386, 5.606], [10.214, 5.738, 6.137], [0.004, 0.19, 5.18], [3.527, 8.978, 11.329], [3.453, 9.375, 3.993], [3.484, 5.255, 1.159], [7.117, 2.509, 1.375], [7.826, 10.754, 9.734], [3.332, 11.015, 7.937], [7.477, 6.249, 10.002], [10.859, 6.908, 0.561], [1.682, 11.161, 10.587], [7.493, 2.036, 5.373], [6.502, 9.333, 6.286], [0.74, 6.556, 4.741]], "Te": [[9.423, 4.106, 5.407], [0.086, 0.93, 11.183], [6.773, 1.28, 11.315], [7.354, 6.926, 2.995], [1.201, 10.937, 3.628], [7.206, 2.858, 7.349], [10.28, 7.46, 4.993], [1.118, 5.991, 0.729], [1.46, 3.261, 2.623], [5.229, 10.464, 2.415], [6.043, 5.091, 9.707], [11.362, 0.736, 6.994], [9.088, 3.182, 1.56], [6.961, 7.584, 6.855], [3.837, 0.979, 9.219], [6.091, 2.741, 3.934], [9.143, 10.518, 2.736], [1.652, 9.451, 0.171], [9.622, 9.791, 9.466], [4.056, 10.6, 6.201], [10.487, 4.023, 9.447], [4.486, 5.748, 4.57]]}}, "structure_relaxed_by_dft": {"cubic_cell_side_angstrom": 11.458, "positions_angstrom": {"Hf": [[7.4, 11.374, 5.127], [1.178, 5.129, 6.2], [4.204, 7.282, 1.355]], "Nb": [[0.948, 8.502, 7.904], [4.054, 8.01, 9.608], [4.197, 3.577, 0.835], [9.167, 6.684, 11.127], [2.286, 5.037, 9.16], [3.178, 2.588, 6.289], [6.85, 10.481, 8.17], [2.327, 8.111, 4.597]], "O": [[9.074, 8.545, 10.743], [11.402, 1.612, 9.51], [8.576, 0.716, 3.456], [3.316, 0.749, 5.415], [6.877, 4.489, 6.655], [3.065, 6.345, 5.713], [4.324, 2.256, 7.945], [11.244, 3.642, 1.703], [8.281, 5.464, 3.6], [4.952, 1.798, 11.452], [2.378, 2.794, 0.998], [2.403, 8.834, 9.092], [0.963, 1.54, 3.027], [5.781, 6.181, 2.459], [3.709, 6.42, 8.687], [5.715, 0.113, 6.594], [6.561, 11.211, 1.146], [4.645, 3.13, 2.578], [7.266, 3.643, 9.34], [9.225, 4.559, 0.188], [11.276, 3.649, 5.277], [2.047, 6.563, 10.56], [8.009, 8.766, 8.239], [5.866, 0.954, 3.852], [4.875, 2.957, 5.406], [1.251, 6.642, 7.688], [5.83, 4.366, 0.029], [10.074, 5.913, 9.536], [5.424, 8.805, 1.838], [0.448, 4.292, 8.08], [0.606, 10.563, 7.743], [10.449, 10.794, 11.074], [6.472, 10.092, 3.764], [5.011, 6.991, 10.969], [11.214, 8.51, 9.334], [5.627, 0.255, 9.338], [0.716, 4.465, 10.512], [10.995, 10.907, 2.541], [8.133, 11.332, 7.087], [5.757, 7.065, 5.163], [5.318, 8.995, 8.697], [2.774, 4.278, 7.418], [3.532, 6.876, 3.382], [10.868, 8.442, 6.547], [1.59, 1.725, 7.063], [2.021, 10.446, 1.733], [9.233, 3.329, 7.24], [8.215, 6.914, 1.286], [2.271, 8.848, 6.301], [9.023, 9.935, 4.556], [9.577, 1.819, 0.38], [3.375, 3.991, 10.157], [2.32, 3.722, 5.086], [0.756, 9.029, 3.951], [2.07, 7.587, 1.496], [8.389, 7.41, 5.702], [10.275, 5.774, 6.175], [0.016, 0.108, 5.197], [3.533, 9.024, 11.388], [3.5, 9.417, 4.015], [3.537, 5.289, 1.176], [7.222, 2.5, 1.415], [7.877, 10.75, 9.755], [3.364, 11.099, 7.961], [7.519, 6.282, 10.141], [10.965, 6.902, 0.523], [1.692, 11.186, 10.639], [7.501, 2.036, 5.447], [6.512, 9.335, 6.366], [0.737, 6.621, 4.813]], "Te": [[9.485, 4.148, 5.456], [0.107, 0.912, 11.207], [6.801, 1.28, 0.013], [7.405, 6.99, 3.024], [1.164, 10.993, 3.591], [7.274, 2.876, 7.438], [10.335, 7.501, 5.075], [1.174, 6.036, 0.716], [1.394, 3.259, 2.595], [5.194, 10.55, 2.477], [6.097, 5.131, 9.804], [11.451, 0.683, 6.996], [9.207, 3.249, 1.545], [7.022, 7.606, 6.935], [3.882, 0.963, 9.247], [6.155, 2.777, 3.998], [9.137, 10.534, 2.779], [1.664, 9.488, 0.149], [9.672, 9.831, 9.483], [4.058, 10.669, 6.212], [10.596, 4.086, 9.471], [4.516, 5.783, 4.595]]}}, "run_times": ["melt and quench on the learned potential PET-MAD-S 1.6 (with VASP's single points, to correct its pressure), 6 runs (96 to 103 atoms): 3,795 to 5,829 s each on 4 vCPUs (Intel Xeon).", "r²SCAN+rVV10 relaxation in VASP, 6 runs (96 to 103 atoms): 380 to 708 s each on 16 vCPUs (AMD EPYC, Intel Xeon).", "r²SCAN response to a field in VASP, 4 runs (96 to 103 atoms): 1,071 to 2,737 s each on 16 vCPUs (AMD EPYC, Intel Xeon).", "r²SCAN+rVV10 force constants in VASP, 4 runs (96 to 103 atoms): 558 to 661 s each on 16 vCPUs (AMD EPYC, Intel Xeon).", "r²SCAN+rVV10 elastic constants in VASP, 5 runs (96 to 103 atoms): 685 to 1,703 s each on 16 vCPUs (AMD EPYC, Intel Xeon).", "HSE06 levels in VASP, 4 runs (96 to 103 atoms): 208 to 260 s each on 16 vCPUs (AMD EPYC, Intel Xeon).", "r²SCAN optical spectrum in VASP, 4 runs (96 to 103 atoms): 620 to 1,016 s each on 16 vCPUs (AMD EPYC, Intel Xeon).", "r²SCAN+rVV10 elastic constants in VASP, with no result: 907 s on 16 vCPUs (Intel Xeon)."]}